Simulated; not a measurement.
{"formula": "Ti2PtAl", "space_group": "F-43m", "property": "Bader charges", "method": {"name": "r²SCAN, with Bader's analysis of the density", "program": "our DFT code", "known_error": "In our tests on over 100 crystals, our DFT code's and VASP's mean charges of an element differed by 0.01 e in the median, and by about 0.3 e at most, in perchlorates, where our DFT code's match a calculation with all the electrons."}, "notes": ["Sites are numbered by element in the order of the structure's list, and are given only where an element's atoms differ by 0.05 e or more.", "A Bader charge is not an oxidation state: in a salt it's usually smaller, and in an alloy it also counts how the atoms share the space.", "Our own script averages the atoms' charges, and gives any maximum of the density on a bond between two like atoms of a non-metal or metalloid to those atoms.", "Electrons between the atoms, as in an electride, count as an atom's unless the density has a maximum there.", "The values leave out spin–orbit coupling.", "The remaining notes are on the crystal's structure and ground state.", "r²SCAN can give a metal moments that are too large, or that the real one lacks, and can choose the wrong order."], "structure": {"cell": {"a": 6.289}, "sites": [["Ti", "4a", 0, 0, 0], ["Ti", "4c", 0.25, 0.25, 0.25], ["Pt", "4b", 0.5, 0.5, 0.5], ["Al", "4d", 0.75, 0.75, 0.75]], "relaxed_in": "r²SCAN", "starting_structure": "a calculated one from the Open Quantum Materials Database"}, "values": {"mean_charges_e": {"Ti": 1.0, "Pt": -3.19, "Al": 1.18}, "charges_of_unlike_sites_e": {"Ti1": 0.79, "Ti2": 1.21}, "mean_basin_volumes_Å3": {"Ti": 11.5, "Pt": 29.5, "Al": 9.6}}, "ground_state": {"method": "r²SCAN", "program": "our DFT code", "energy_above_hull_meV_per_atom": 2, "magnetic_order": "ferromagnetic"}, "run_times": {"this_property": ["Our DFT code, r²SCAN single point with Bader charges (4 atoms, 15×15×15 k-mesh, spin-polarised): 34 s on 4 vCPUs (Intel Xeon)."]}}